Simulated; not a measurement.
{"formula": "TiNi", "space_group": "Pm-3m", "property": "the thermal expansion, the Grüneisen parameter, and the volume and bulk modulus when warm", "method": {"name": "quasi-harmonic phonons, starting from the crystal as relaxed in r²SCAN", "program": "The DFT code; the learned potential PET-OMAD; the learned potential PET-MAD; the learned potential PET-OMat", "settings": {"functional": "PBEsol", "axes": false}, "run_in": "PBEsol", "in_general": "Phonons at a few wavevectors are calculated with the crystal pulled and pushed, after relaxing it in the chosen functional. Grüneisen's relation gives the expansion, at the volume of 0 K. Further anharmonicity and magnetic disorder are left out. For 50 simple crystals at 300 K, PBEsol and r²SCAN were typically 5–10% off measurement, and one time in ten a quarter off (Adachi, 2009; Corruccini and Gniewek, 1961; others). The DFT code gives the forces and stresses. Our own scripts take the compliance and the phonons by finite differences, and sum over the modes. Learned potentials, on structures that they relaxed, usually guide the choice of wavevectors and swelling."}, "values": {"mean_linear_thermal_expansion_at_300_K_by_PBEsol_in_10⁻⁶/K": null, "mean_linear_thermal_expansion_from_300_to_1000_K_by_PBEsol_in_10⁻⁶/K": null, "mean_Grüneisen_parameter_at_300_K_by_PBEsol": null, "thermal_pressure_coefficient_at_300_K_by_PBEsol_in_MPa/K": null, "Reuss_bulk_modulus_at_300_K_by_PBEsol_in_GPa": null, "heat_capacity_at_constant_pressure_at_300_K_by_PBEsol_in_J/(K·mol_of_atoms)": null, "volume_at_300_K_with_vibrations_by_PBEsol_in_Å³_per_atom": null, "mean_linear_thermal_expansion_at_300_K_in_the_full_quasi-harmonic_approximation_by_PBEsol_in_10⁻⁶/K": null, "share_of_the_positive_part_of_the_expansion_at_300_K_that_modes_with_a_negative_Grüneisen_parameter_cancel_by_PBEsol_in_%": null}, "structure": {"cell": {"a": 2.988}, "sites": [["Ti", "1a", 0, 0, 0], ["Ni", "1b", 0.5, 0.5, 0.5]], "relaxed_in": "r²SCAN", "starting_structure": "a calculated one from the Materials Project"}, "notes_on_the_results": {"notes": ["Thermal expansion, quasi-harmonic to first order, in the DFT code with PBEsol, after relaxing the crystal again in that method, to 13.10 Å³ per atom. The calculation is without spin, as the crystal had no moments in r²SCAN. There is no quasi-harmonic expansion, since the crystal is unstable at the volume that it has at rest, with an imaginary mode of 70i cm⁻¹ at q = (1/2, 1/4, 1/4), which has 84% of its kinetic energy on Ni. Here q is in the reciprocal axes of the conventional cell."]}, "run_times": {"this_calculation": ["PBEsol single point, 13 runs: from 1 s (2 atoms, 500 k-points) to 28 s (8 atoms, 280 k-points) on 4 vCPUs, summing to 2.0 min.", "PBEsol relaxation, 2 runs (2 atoms): 4 s (3,456 k-points, 3 steps) and 7 s (8,788 k-points, 2 steps) on 4 vCPUs.", "The learned potential PET-OMAD, relaxation, and quasi-harmonic phonons in supercells (2-atom unit cell): 30 s on 4 vCPUs (AMD EPYC).", "The learned potential PET-MAD, relaxation, and quasi-harmonic phonons in supercells (2-atom unit cell): 40 s on 4 vCPUs (AMD EPYC).", "The learned potential PET-OMat, relaxation, and quasi-harmonic phonons in supercells (2-atom unit cell): 30 s on 4 vCPUs (AMD EPYC).", "The learned potential PET-MAD, search for soft phonons and shears in small supercells, with nothing relaxed (2-atom unit cell, 13 irreducible q-points): 23 s on 4 vCPUs (AMD EPYC).", "The learned potential PET-OMat, search for soft phonons and shears in small supercells, with nothing relaxed (2-atom unit cell, 13 irreducible q-points): 19 s on 4 vCPUs (AMD EPYC).", "Together these used 18 vCPU-minutes."]}}